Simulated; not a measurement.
{"step": "SiCl3I* → SiCl3* + I*", "face": "IrSi(011)", "about": "Part of a network of reactions for the thermal atomic layer deposition of IrSi on itself. The slab was cut from the crystal at rev-vdW-DF2's lattice (a = 5.556, b = 3.295, c = 6.265 Å), and is 7.4 Å thick, with its lowest 50% of atoms held and Si outermost. In rev-vdW-DF2 it had the lowest surface energy, by only 1 to 3%, of 38 endings of 9 low-index faces that aren't polar, each in its smallest cell, at chemical potentials midway between those of the film's equilibria with its two neighbouring solids. In rev-vdW-DF2's tests of this slab with Cl, CO and an adatom, a finer k-mesh than the energies' moved an energy of adsorption by up to 0.03 eV (1.6%), and more held layers by 0.07 eV (4.1%), where the percentages are of those energies' mean size.", "method": "Plane-wave PAW DFT in our DFT code. rev-vdW-DF2 made the structures and vibrations, from starts that learned potentials proposed, and r²SCAN+rVV10, optB88-vdW and RPBE are single points on those structures. optB88-vdW is close kin to rev-vdW-DF2, so their agreement shows little, and RPBE has no dispersion, so it binds large fragments too weakly. A star marks what is adsorbed. Each fragment is alone in its cell on a clean face, where a film that grows is crowded and rough. Energies are electronic, with no zero-point energy unless they say so. The slab is Ir48Si48, with its lowest 48 atoms held, in a cell of 1.57 nm² by 27.5 Å, with a dipole correction. Its k-mesh is 2×2 shifted for structures and 2×2 shifted for energies, which are extrapolated from a Gaussian smearing of 0.2 eV. Each energy had a search for lower electronic states. rev-vdW-DF2's also tested for a magnet, and the other methods have spin only where it found one. Wavenumbers are with the slab held still, so by the reduced mass the stretch of a bond to one of its atoms is too low, by up to about half where that atom is much the lighter. Reactants and products are each at their lowest found, and apart, from runs that aren't among those timed here. For a metal complex that any cycle doses, a whole silane, H2, O2, O3 and N2O, that is only among the forms in which it lands from the gas. Free molecules and solids were relaxed in rev-vdW-DF2 too, in cells and meshes of their own, and each method has one cutoff for them and the slab. Atoms count as bonded within 1.22 times the sum of their covalent radii plus 0.1 Å, and hollows of different stacking aren't told apart.", "search": "The learned potential PET-MAD began 18 scans and 40 guesses with the bonds half made, and refined the lowest, which it also tried at 24 other places. Another learned potential climbed from 32 copies of the lowest tops. DFT tried 4 of the lowest paths, and a lower one may exist. Moves between sites and conformers are taken to be faster than the step. One calculator jumped between all these structures, which is the likely cause of any warning on its trajectory's energy.", "known_errors": ["Against 15 barriers of small molecules on Ru, Rh, Ir and NiAl, derived from measurements (three are those of functionals that match molecular beams, one of them RPBE), the mean absolute error was 0.41 eV (46% of the mean size) in rev-vdW-DF2, 0.50 (55%) in r²SCAN+rVV10, 0.35 (39%) in optB88-vdW and 0.16 (18%) in RPBE. On average rev-vdW-DF2 put the 7 from the gas 0.56 eV (77%) too low, the 5 splittings on the surface 0.29 eV (31%) too low and the 3 recombinations 0.28 eV (22%) too high. In rev-vdW-DF2, 29 differences between them of over 0.2 eV (0.87 on average) were 58% off, and 86% had the right sign. So rev-vdW-DF2 missed our pass mark (0.2 eV and 25%, with differences under 50% off and 85% right in sign). RPBE met it. Trends between faces are barely tested. No measured case had a halogen, a precursor or a large ligand, or was on Mo or a silicide.", "A random 162 steps were searched again on PET-MAD alone, about three times as hard and from another seed. In rev-vdW-DF2 its top was over 0.1 eV lower (about 14% of a typical barrier) in 24, and that much higher in 11. Only 10 of the lower ones were converged saddles that lead to the products, and those were at most 0.5 eV lower.", "As a test of the program alone, VASP made r²SCAN+rVV10 single points on the same structures for 1099 steps of smaller fragments without spin. Its barriers differed from our DFT code's by a mean 0.004 eV (0.6% of their mean size), and by at most 0.03."], "outcome": "The top is a saddle that was converged on DFT's forces, with a negative curvature along its mode. DFT relaxations from its two sides gave the structures before and after it. Those could stop at 0.05 eV/Å, so either may be a shelf and no true minimum.", "top_above_the_reactants_eV": {"rev-vdW-DF2": 0.29, "r²SCAN+rVV10": 0.44, "optB88-vdW": 0.32, "RPBE": 0.44, "range": "0.15 eV, 40% of their mean size (0.15 eV without RPBE)"}, "top_above_the_free_molecule_eV": {"rev-vdW-DF2": -0.34, "r²SCAN+rVV10": -0.25, "optB88-vdW": -0.38, "RPBE": 0.75, "range": "1.13 eV, 263% of their mean size (0.13 eV without RPBE)", "signs": "differ, but only by RPBE's"}, "reaction_energy_eV": {"rev-vdW-DF2": -1.73, "r²SCAN+rVV10": -1.97, "optB88-vdW": -1.66, "RPBE": -1.48, "range": "0.49 eV, 29% of their mean size (0.31 eV without RPBE)", "signs": "agree"}, "rates": {"about": "By transition-state theory, at kT/h over the highest in free energy of the top and the two sides, with no tunnelling, diffusion or count of equivalent paths. Where two fragments meet, a constant is per site, and is to be multiplied by both coverages. The adsorbate's atoms vibrate harmonically on a rigid slab, with imaginary modes and those under 50 cm⁻¹ raised to that, which understates the entropy of what is loosely bound.", "°C": [200, 300, 400], "forward": {"rev-vdW-DF2_zero_point_change_to_the_top_eV": -0.03, "rev-vdW-DF2_prefactor_over_the_top_at_300_°C_per_s": "4.5e+12", "log10_rate_constant_per_s": {"rev-vdW-DF2": [9.9, 10.4, 10.8], "r²SCAN+rVV10": [8.3, 9.1, 9.6], "optB88-vdW": [9.6, 10.1, 10.5], "RPBE": [8.3, 9.1, 9.6], "range": [1.6, 1.3, 1.2], "range_without_RPBE": [1.6, 1.3, 1.2]}}, "backward": {"rev-vdW-DF2_zero_point_change_to_the_top_eV": -0.03, "rev-vdW-DF2_prefactor_over_the_top_at_300_°C_per_s": "9.8e+12", "log10_rate_constant_per_s": {"rev-vdW-DF2": [-8.3, -4.5, -1.9], "r²SCAN+rVV10": [-12.5, -8.0, -4.9], "optB88-vdW": [-7.8, -4.2, -1.6], "RPBE": [-7.3, -3.7, -1.2], "range": [5.2, 4.3, 3.7], "range_without_RPBE": [4.7, 3.8, 3.3]}}, "from_the_gas": {"about": "Of an ideal gas that is trapped at every collision, and then either leaves or takes this step, on 15 sites a nm².", "collisions_per_site_and_s_at_10_Pa": [5000.0, 4500.0, 4200.0], "log10_chance_per_collision": {"rev-vdW-DF2": [-0.7, -1.1, -1.4], "r²SCAN+rVV10": [-1.7, -1.9, -2.1], "optB88-vdW": [-0.4, -0.8, -1.1], "RPBE": [-12.2, -10.6, -9.5], "range": [11.8, 9.8, 8.4], "range_without_RPBE": [1.3, 1.1, 1.0]}}}, "in_rev-vdW-DF2": {"apart": {"SiCl3I*": "I to 1 Ir", "SiCl3*": "Si to 1 Ir; Cl to 1 Si", "I*": "I to 1 Si"}, "along_the_path": {"before": {"eV_against_the_top_on_the_structures_mesh": -0.26, "parting_Si2–I5_Å": 2.48, "bonded": "I to 1 Ir"}, "top": {"eV_against_the_top_on_the_structures_mesh": 0.0, "parting_Si2–I5_Å": 2.9, "bonded": "Cl to 1 Si; I to 2 Ir"}, "after": {"eV_against_the_top_on_the_structures_mesh": -1.82, "parting_Si2–I5_Å": 3.71, "bonded": "Si to 1 Ir and 1 Si; Cl to 1 Si; I to 2 Ir"}}, "at_the_top": {"bonds_to_the_slab_Å": {"Cl4–Si(s)": [2.34], "I5–Ir(s)": [2.77, 2.96]}, "own_bonds_Å": {"Cl1–Si2": 2.09, "Si2–Cl3": 2.1, "Si2–Cl4": 2.31, "Si2–I5": 2.9}, "bader_charge_e": -0.42, "bader_charges_e": {"Cl1": -0.7, "Si2": 1.73, "Cl3": -0.72, "Cl4": -0.68, "I5": -0.04}, "work_function_eV": {"clean": 4.95, "with_it": 5.13}, "d_band_centre_of_the_bonded_atoms_when_clean_eV": -2.11, "largest_move_of_a_slab_atom_Å": 0.14, "wavenumbers_cm-1": "34i 21 33 48 53 75 76 100 105 147 173 195 295 457 501", "structure_Å": "Cl1 0.00 0.00 5.51; Si2 0.57 -0.58 3.59; Cl3 -0.14 -2.54 3.35; Cl4 -1.06 0.57 2.42; I5 2.84 -0.39 1.81; Si(s) -0.72 0.35 0.12; Ir(s) 4.26 -0.41 -0.80; Ir(s) 1.62 0.63 -0.47"}}, "notes": ["SiCl3I* is taken as it lands from the gas, with no full bond from its Si to the slab. A form with one may be much lower, and may be the one in which it lands on another face.", "In RPBE the reactant lies above the free molecule at this structure, so that method's rates here mean little."], "run_times": ["a search for a fragment's poses with the learned potential PET-MAD (101 atoms): 532 s on 16 vCPUs (AMD EPYC).", "a search for a step's saddles with the learned potential PET-MAD (101 atoms): 1,583 s on 16 vCPUs (Intel Xeon).", "rev-vdW-DF2 search for a saddle and its ends in our DFT code, with the learned potential PET-MAD choosing the steps, 2 runs (101 atoms): 1,153 to 2,484 s each on 16 vCPUs (Intel Xeon).", "rev-vdW-DF2 relaxation of a slab in our DFT code (96 atoms): 55 s on 16 vCPUs (AMD EPYC).", "rev-vdW-DF2 single point on a slab in our DFT code, with a search for lower electronic states, 3 runs (96 to 101 atoms): 26 to 452 s each on 16 vCPUs (AMD EPYC, Intel Xeon).", "r²SCAN+rVV10 single point on a slab in our DFT code, with a search for lower electronic states, 2 runs (96 to 101 atoms): 161 to 243 s each on 16 vCPUs (AMD EPYC, Intel Xeon).", "optB88-vdW single point on a slab in our DFT code, with a search for lower electronic states, 2 runs (96 to 101 atoms): 31 to 136 s each on 16 vCPUs (AMD EPYC, Intel Xeon).", "RPBE single point on a slab in our DFT code, with a search for lower electronic states, 2 runs (96 to 101 atoms): 26 to 139 s each on 16 vCPUs (AMD EPYC, Intel Xeon).", "searches for saddles and their ends with a learned potential, and not DFT (101 atoms): 31 s on one shared H100.", "rev-vdW-DF2 force constants of an adsorbate by finite differences in our DFT code (101 atoms): 701 s on 16 vCPUs (AMD EPYC)."]}